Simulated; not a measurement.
{"formula": "Ti2CrIr2CuAl2", "space_group": "P-4m2", "property": "Bader charges", "method": {"name": "r²SCAN, with Bader's analysis of the density", "program": "our DFT code", "known_error": "In our tests on over 100 crystals, our DFT code's and VASP's mean charges of an element differed by 0.01 e in the median, and by about 0.3 e at most, in perchlorates, where our DFT code's match a calculation with all the electrons."}, "notes": ["A Bader charge is not an oxidation state: in a salt it's usually smaller, and in an alloy it also counts how the atoms share the space.", "Our own script averages the atoms' charges, and gives any maximum of the density on a bond between two like atoms of a non-metal or metalloid to those atoms.", "Electrons between the atoms, as in an electride, count as an atom's unless the density has a maximum there.", "The values leave out spin–orbit coupling.", "The remaining notes are on the crystal's structure and ground state.", "r²SCAN can give a metal moments that are too large, or that the real one lacks, and can choose the wrong order."], "caution": "The crystal's structure or ground state is in some doubt; see the notes after the results.", "values": {"mean_charges_e": {"Ti": 1.43, "Cr": 0.23, "Ir": -3.1, "Cu": -0.52, "Al": 1.81}, "mean_basin_volumes_Å3": {"Ti": 9.2, "Cr": 12.9, "Ir": 27.1, "Cu": 13.8, "Al": 6.3}}, "structure": {"cell": {"a": 4.288, "c": 6.089}, "sites": [["Ti", "2g", 0, 0.5, 0.252], ["Cr", "1a", 0, 0, 0], ["Ir", "1b", 0.5, 0.5, 0], ["Ir", "1d", 0, 0, 0.5], ["Cu", "1c", 0.5, 0.5, 0.5], ["Al", "2g", 0, 0.5, 0.7422]], "relaxed_in": "r²SCAN", "starting_structure": "a calculated one from the Open Quantum Materials Database"}, "ground_state": {"method": "r²SCAN", "program": "our DFT code", "energy_above_hull_meV_per_atom": 0, "magnetic_order": "antiferromagnetic"}, "notes_on_the_results": {"notes": ["The remaining notes are on the crystal's structure and ground state.", "In its magnetic order, a distortion shifts atoms by up to 0.02 Å, which is averaged out in the structure that is given."]}, "run_times": {"this_property": ["Our DFT code, r²SCAN single point with Bader charges (32 atoms, 192 k-points, spin-polarised): 2.4 min on 16 vCPUs (AMD EPYC)."]}}